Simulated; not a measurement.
{"formula": "Fe2PdPt6", "space_group": "C2/m", "property": "relaxed structure and formation energy", "method": {"name": "r²SCAN", "program": "our DFT code", "known_error": "On magnetic metals in our tests, it missed measured formation enthalpies by 0.08 eV per atom and volumes by 2% on average. Its competing phases and elements may have used any of our builds. Put on one zero, their energies agreed within 0.13 meV per atom in nine of ten, but about one magnetic run in fifty ended in another state."}, "notes": ["A learned potential took the relaxation's first steps, and DFT finished it. No distortion of lower symmetry was looked for, except any that an order of spins or orbitals brings, so the crystal may be unstable against one.", "The values with spin–orbit coupling rest on a further run, with no atom moved and the spins started along c. All the others leave it out. In our tests on six compounds, our DFT code and VASP differed by 0.01 eV per atom on average in the coupling's effect on the formation energy.", "The hull is built from a list of measured and predicted phases of these elements, in the same method. Most of those were relaxed by a learned potential and then loosely by DFT, which in a few left the potential's cell as it was.", "In our tests the cohesive energies of 22 transition metals missed by 0.4 eV per atom on average, and a compound carries its elements' errors in proportion.", "The states at the Fermi level are averaged over about 0.1 eV.", "A label such as Pt1 counts that element's sites, in the structure's order.", "The formation energy is relative to ferromagnetic bcc Fe, fcc Pd (ferromagnetic in r²SCAN, unlike the real metal; the moments lower that metal by about 10 meV per Pd atom) and fcc Pt.", "Our list of phases has no other structure of this formula, so none was compared.", "r²SCAN puts the magnetic metals Cr, Fe and Co too low in energy beside many of their compounds, so one that has been made can seem unstable, most of all where that element is among its competing phases. In our tests, the formation energies of CoSb, Co₂P, Zr₂Co, HfCo₂, FeGe, FeSi and Cr₃Si lay about 0.1 to 0.2 eV per atom above measured ones, but those of Pt's alloys with Cr or Fe (CrPt₃, FePt, FePt₃ and Fe₃Pt) lay about as far below.", "r²SCAN can give a metal moments that are too large, or that the real one lacks, and can choose the wrong order."], "values": {"formation_energy_eV_per_atom": -0.23, "energy_above_hull_meV_per_atom": 37, "cohesive_energy_eV_per_atom": 5.51, "band_gap_eV": 0.0, "states_at_fermi_level_per_eV_per_atom": 0.72, "unenhanced_sommerfeld_coefficient_mJ_per_K2_per_mol_of_atoms": 1.7, "density_g_per_cm3": 17.41, "volume_Å3_per_atom": 14.71, "magnetic_order": "ferromagnetic", "kind_of_order_is_decided_in_this_method": true, "net_moment_μB_per_formula_unit": 8.88, "formation_energy_with_spin_orbit_eV_per_atom": -0.217, "band_gap_with_spin_orbit_eV": 0.0, "states_at_fermi_level_with_spin_orbit_per_eV_per_atom": 0.75, "dimensions_of_bonding": 3, "is_polar": false, "nearest_neighbours_Å": {"Fe–Pt": 2.69, "Pd–Pt": 2.71, "Pt–Pt": 2.71}, "neighbours": {"Fe": "10 Pt at 2.69 to 2.77 Å and 2 Pd at 2.76 Å [cuboctahedron]", "Pd": "8 Pt (2 at 2.71 and 6 at 2.74 Å) and 4 Fe at 2.76 Å [cuboctahedron]", "Pt1": "3 Fe (1 at 2.69 and 2 at 2.77 Å), 1 Pd at 2.71 Å and 8 Pt at 2.73 to 2.81 Å [cuboctahedron]", "Pt2": "9 Pt at 2.71 to 2.79 Å and 3 Fe (1 at 2.74 and 2 at 2.75 Å) [cuboctahedron]", "Pt3": "4 Fe (1 at 2.71, 2 at 2.74 and 1 at 2.77 Å), 5 Pt (4 at 2.73 and 1 at 2.78 Å) and 3 Pd at 2.74 Å [cuboctahedron]"}, "shortest_distances_of_other_pairs_Å": {"Fe–Fe": 3.89, "Pd–Pd": 3.9}, "lowest_mixture_of_other_formulas": [{"formula": "FePt3", "space_group": "Pm-3m", "share_of_atoms": 0.794, "formation_energy_eV_per_atom": -0.297, "structure_is_from": "the Materials Project"}, {"formula": "FePd6Pt2", "space_group": "P4_2/mnm", "share_of_atoms": 0.143, "formation_energy_eV_per_atom": -0.135, "structure_is_by_analogy": true}, {"formula": "FePd2Pt5", "space_group": "I4/mmm", "share_of_atoms": 0.064, "formation_energy_eV_per_atom": -0.191, "structure_is_from": "Alexandria"}], "energy_above_that_mixture_meV_per_atom": 37}, "structure": {"cell": {"a": 8.677, "b": 3.904, "c": 8.236, "beta": 108.35}, "sites": [["Fe", "4i", 0.3309, 0, 0.7788], ["Pd", "2a", 0, 0, 0], ["Pt", "4i", 0.0037, 0, 0.6718], ["Pt", "4i", 0.3304, 0, 0.4459], ["Pt", "4i", 0.3331, 0, 0.1088]], "relaxed_in": "r²SCAN", "before_relaxation": {"source": "a calculated one from the Alexandria database", "space_group": "C2/m", "cell": {"a": 8.761, "b": 3.919, "c": 8.29, "beta": 108.41}, "sites": [["Fe", "4i", 0.331, 0, 0.7776], ["Pd", "2a", 0, 0, 0], ["Pt", "4i", 0.0034, 0, 0.6722], ["Pt", "4i", 0.3298, 0, 0.4446], ["Pt", "4i", 0.3323, 0, 0.1089]]}}, "run_times": {"relaxation_and_ground_state": ["The learned potential PET-OMat, first guess at the structure, which DFT may not use (9 atoms): 15 s on 4 vCPUs (AMD EPYC).", "Our DFT code, r²SCAN single point, 5 runs (9 atoms): from 14 s (72 k-points, spin-polarised) to 37 s (240 k-points, spin-polarised, light settings) on 4 vCPUs (AMD EPYC), summing to 2.0 min.", "Our DFT code, r²SCAN single point, 16 runs (spin-polarised): from 5 s (9 atoms, 300 k-points, light settings) to 34 s (18 atoms, 392 k-points) on 16 vCPUs (AMD EPYC), summing to 5.3 min.", "Our DFT code, r²SCAN relaxation, 4 runs (spin-polarised): from 21 s (9 atoms, 288 k-points, 5 steps) to 40 s (9 atoms, 784 k-points, 4 steps) on 16 vCPUs (AMD EPYC), summing to 2.1 min.", "Our DFT code, r²SCAN single point with band energies (9 atoms, 784 k-points, bands at 467 k-points, spin-polarised): 41 s on 16 vCPUs (AMD EPYC).", "Our DFT code, r²SCAN single point with density of states (9 atoms, 144 k-points, 1,152-point k-mesh for the density of states, spin-polarised): 17 s on 16 vCPUs (AMD EPYC).", "Our DFT code, r²SCAN+SOC single point with density of states (9 atoms, 144 k-points, 1,152-point k-mesh for the density of states): 58 s on 16 vCPUs (AMD EPYC).", "Together these used 2.6 vCPU-hours."]}}